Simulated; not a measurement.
{"formula": "LiEu2(CN2)I3", "space_group": "Fd-3m", "property": "effective masses", "method": {"name": "r²SCAN without spin–orbit coupling or phonons, as the bare bands' conductivity masses, averaged over each edge's carriers at 300 K", "program": "The DFT code and BoltzTraP2 26.3.1", "known_error": "We have no test on magnets or on bands as narrow as its holes', whose masses depend strongly on the functional, and whose real carriers often hop as small polarons."}, "notes": ["The distance to the next band is the least at one k-point, among the states within 0.1 eV of the edge.", "A density-of-states mass is that of one band with both spins which would hold as many carriers.", "Spin–orbit coupling on its heavy atoms can change the masses markedly.", "The moments are held in their order, which a real crystal may have lost at 300 K. Another order, even of nearly the same energy, can halve or double a heavy mass.", "Values are capped at 50 mₑ. A heavier mass is only rough, and the interpolation's noise can make it far too light.", "r²SCAN puts europium's filled 4f states too high, so the holes here may be theirs where a real crystal's aren't.", "The remaining notes are on the crystal's structure and ground state.", "r²SCAN can make the volume of a compound of divalent Eu 5% too small.", "r²SCAN puts europium's filled 4f states too high, so the real gap may be much wider than r²SCAN's.", "With spin–orbit coupling a gap in r²SCAN is usually too narrow, so it needn't be nearer the real one than the gap without.", "r²SCAN can choose the wrong magnetic order, or give one to a crystal that really has none."], "caution": "Some of these results are doubtful; see the notes after them.", "values": {"electron_mass_mₑ": 0.63, "electron_density_of_states_mass_mₑ": 0.63, "effective_density_of_conduction_states_at_300_K_per_cm3": 1.3e+19, "conduction_bottom_at": "Γ", "distance_to_the_next_conduction_band_of_its_spin_eV": 0.0, "distance_to_the_conduction_bottom_of_the_other_spin_eV": 0.54, "hole_mass_mₑ": "over 50", "hole_density_of_states_mass_mₑ": 39, "effective_density_of_valence_states_at_300_K_per_cm3": 6.1e+21, "valence_top_at": "L", "distance_to_the_next_valence_band_of_its_spin_eV": 0.0, "distance_to_the_valence_top_of_the_other_spin_eV": 2.81}, "structure": {"origin_choice": 2, "cell": {"a": 15.193}, "sites": [["Li", "16c", 0, 0, 0], ["Eu", "32e", 0.283, 0.283, 0.283], ["C", "16d", 0.5, 0.5, 0.5], ["N", "32e", 0.4532, 0.4532, 0.4532], ["I", "48f", 0.3246, 0.125, 0.125]], "relaxed_in": "r²SCAN", "starting_structure": "a measured one from the Crystallography Open Database"}, "ground_state": {"method": "r²SCAN", "program": "dft", "energy_above_hull_meV_per_atom": 0, "magnetic_order": "ferromagnetic"}, "notes_on_the_results": {"notes": ["Two bands of one spin meet at the conduction bottom, to within 5 meV.", "Holes, whose edge lies at L: 240 mₑ in all directions. Their density-of-states mass, that of one band with both spins which would hold as many carriers as all their valleys do, is 38.8 mₑ. At the edge's own wavevector, the next band of its spin lies 0.01 eV lower. Among the states within 0.1 eV of the edge, that vertical distance falls to zero. The other spin's edge lies about 2.81 eV lower.", "HSE06 puts the valence top at W, so the holes' masses may differ from these.", "The gap of these bands, 1.24 eV, is well under HSE06's, 3.26, so their edges may be other states than the real ones, or have other shapes.", "A check of the slopes at some points suggests that the interpolation makes the holes about 9% too heavy.", "The remaining notes are on the crystal's structure and ground state.", "The competing phase LiI in space group P6_3mc has its ions in tetrahedra, and isn't the usual form, which is rock salt.", "The ground state's band edges weren't searched for again with spin–orbit coupling, so its gap with that may be too wide."]}, "run_times": {"this_property": ["r²SCAN single point with band energies, 9 runs (36 atoms, 4×4×4 k-mesh, spin-polarised): from 26 s (bands at 1 k-point) to 4.3 min (bands at 160 k-points) on 16 vCPUs (AMD EPYC), summing to 18 min.", "BoltzTraP2, band interpolation and Boltzmann transport (36 atoms, 59 bands, 92 irreducible k-points): 12 s on 4 vCPUs (AMD EPYC).", "Together these used 4.8 vCPU-hours."]}}